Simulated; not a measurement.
{"formula": "AlBr3", "space_group": "P2_1/c", "property": "a structure, formation energy and energy above competing phases from up to four learned potentials", "method": {"name": "a look by learned potentials, starting from the crystal as relaxed in r²SCAN+rVV10", "program": "UPET 0.3.1; MACE 0.3.16; ASE 3.30", "run_in": "the learned potential PET-MAD", "as_run": ["Learned potentials relaxed the crystal again, with its symmetry kept, so the structure and all values here come from their relaxations and not from DFT's. They give no moments and no gap. This is PET-MAD's structure."], "in_general": "Up to four learned potentials, and not DFT, relax the crystal, its elements and its likeliest competing phases: PET-MAD 1.6 and PET-OMATPES, which learned r²SCAN, and PET-OMat and MACE-MPA-0, which learned PBE. The first that suits it gives the values. None has dispersion or tells magnetic orders apart. For nine in ten dense, nonmagnetic crystals, volume was within 1% of r²SCAN's, and energy above competing phases within 25 meV per atom. ASE relaxes each structure, and our own scripts compare their energies. A gas is taken as a solid, with a fixed correction to r²SCAN's gas in the potentials that learned that functional.", "caveats": ["This crystal's bonds form no network in three dimensions. If its parts are held together only weakly, the volume can be far off, since the energy then changes little with the gaps between them and no potential has dispersion."]}, "notes": ["potential | learned from | space group | volume (Å³ per atom) | formation energy (eV per atom) | height above the lowest mixture (meV per atom) | height above the formula's lowest other listed structure (meV per atom)", "Fixed settings of the potentials' relaxations of a crystal and its competing phases, unless a run says otherwise: BFGS moves the atoms and the cell together, in steps of up to 0.15 Å, until the forces are under 0.003 eV/Å or ten energies in a row lie within 0.04 meV per atom. It stops after 300 steps, or fewer in a cell of over 20 atoms, and has then settled only if its energy moved by under 2 meV per atom in the last fifth of those steps."], "caution": "Some of these results are doubtful; see the notes after them.", "structure": {"cell": {"a": 7.436, "b": 6.894, "c": 10.069, "beta": 96.84}, "sites": [["Al", "4e", 0.2012, 0.0952, 0.0494], ["Br", "4e", 0.0784, 0.5713, 0.3475], ["Br", "4e", 0.251, 0.0923, 0.5058], ["Br", "4e", 0.4116, 0.5874, 0.6693]], "relaxed_in": "r²SCAN+rVV10", "starting_structure": "a measured one from the Crystallography Open Database"}, "values": {"volume_in_a_learned_potential_at_its_own_relaxed_structure_in_Å³_per_atom": 35.38, "formation_energy_in_a_learned_potential_at_its_own_relaxed_structures_in_eV_per_atom": -1.252, "energy_above_competing_phases_in_a_learned_potential_at_its_own_relaxed_structures_in_meV_per_atom": 5}, "notes_on_the_results": {"notes": ["Learned potentials relaxed the crystal again, with its symmetry kept, so the structure and all values here come from their relaxations and not from DFT's. They give no moments and no gap. This is PET-MAD's structure.", "Relaxed AlBr₃: space group P2_1/c, 16 atoms in the primitive cell, 35.38 Å³ per atom, 3.13 g/cm³", "{\"group\": \"P2_1/c\", \"cell\": {\"a\": 7.533, \"b\": 7.19, \"c\": 10.52, \"beta\": 96.5}, \"sites\": [[\"Al\", \"4e\", 0.1989, 0.0936, 0.0494], [\"Br\", \"4e\", 0.0814, 0.5677, 0.3555], [\"Br\", \"4e\", 0.2504, 0.1065, 0.5089], [\"Br\", \"4e\", 0.4059, 0.5799, 0.6656]]}", "Neighbours: Al has 4 Br at 2.24 to 2.44 Å [AlBr₄ tetrahedron, angles 93 to 121°]. Br1 has 2 Al at 2.42 and 2.44 Å (87° apart). Br2 has 1 Al at 2.24 Å. Br3 has 1 Al at 2.25 Å. The shortest Al–Al distance is 3.34 Å.", "The strongest bonds, judged by their lengths, form separate Al₂Br₆ groups, and the shortest contact between those is Al–Br at 3.94 Å.", "PET-MAD | r²SCAN | P2_1/c | 35.38 | −1.252 | −334 | 5", "PET-OMATPES | r²SCAN | P2_1/c | 34.55 | −1.260 | −336 | −6", "PET-OMat | PBE | P2_1/c | 47.17 | −1.127 | −300 | −24", "MACE-MPA-0 | PBE | P2_1/c | 44.55 | −1.119 | −296 | −32", "Each potential's energies are on its own scale. It relaxed the elements too, and the listed phases that were likeliest to compete: one compound of another formula and one other structure of this formula. In PET-MAD the energy above these competing phases is 5 meV per atom, which is the height above the lowest other listed structure.", "In each potential, the lowest mixture is 94% AlBr₄ (from OQMD, space group P-1) and 6% elemental Al (space group Fm-3m), by atoms. In each potential, the formula's lowest other listed structure is AlBr₃ (structure by analogy, space group C2/m).", "In PET-OMat and MACE-MPA-0, which learned PBE, the volume is at least 25% larger than in PET-MAD and PET-OMATPES, which learned r²SCAN, where about 2% is usual. This crystal's bonds form no network in three dimensions. If its parts are held together only weakly, the volume can be far off, since the energy then changes little with the gaps between them and no potential has dispersion.", "Relaxing the crystal took 37 steps in PET-MAD, 31 steps in PET-OMATPES (from PET-MAD's result), 98 steps in PET-OMat and 58 steps in MACE-MPA-0."]}, "run_times": {"this_calculation": ["The learned potentials MACE-MPA-0, PET-MAD, PET-OMat and PET-OMATPES, relaxation in each, 7 runs: from 16 s (1 atom) to 45 s (16 atoms) on 4 vCPUs (Intel Xeon), summing to 4.0 min."]}}